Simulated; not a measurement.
{"formula": "Na4NdHo3Te8", "space_group": "R-3m", "property": "refractive index and optical absorption", "method": {"name": "r²SCAN+rVV10 by independent particles, moved to HSE06's gap, without excitons, local fields, phonons or spin–orbit coupling", "program": "our DFT code", "known_error": "We have no test with 4f electrons held in the core, and in our tests on 54 other crystals with direct gaps over 1.2 eV, it missed the refractive index measured below the gap by 3% on average."}, "notes": ["If p, d or f levels of Te form a band edge, spin–orbit coupling mixes them, which can brighten a weak or forbidden transition, though not one that parity forbids. The 4f electrons of Nd and Ho are held in the core, so every transition from or to them is missing, and the real crystal can absorb light below these onsets.", "The onsets share the error of HSE06's gap. In our tests on six semiconductors with 4f electrons in the core, HSE06's gap was narrower than the measured one, mostly an edge of absorption, by 0.35 eV on average and by up to 0.6.", "The remaining notes are on the crystal's structure and ground state.", "Nd and Ho are calculated as trivalent, with their 4f electrons held in the core, so those moments and levels are left out. Their PAW files are pslibrary's, regenerated with an added f projector that was set by agreement with VASP.", "The gap in r²SCAN+rVV10 is typically 20 to 30% too narrow, by our tests.", "With spin–orbit coupling a gap in r²SCAN+rVV10 is usually too narrow, so it needn't be nearer the real one than the gap without.", "The ground state's values with spin–orbit coupling are our DFT code's without it, plus the changes that VASP finds in r²SCAN, since our DFT code can't add it with our PAW files that hold 4f electrons in the core."], "caution": "Some of these results are doubtful; see the notes after them.", "structure": {"cell": {"a": 8.815, "c": 22.284}, "sites": [["Na", "3a", 0, 0, 0], ["Na", "9e", 0.5, 0, 0], ["Nd", "3b", 0, 0, 0.5], ["Ho", "9d", 0.5, 0, 0.5], ["Te", "6c", 0, 0, 0.2443], ["Te", "18h", 0.1628, 0.8372, 0.0875]], "relaxed_in": "r²SCAN+rVV10", "starting_structure": "a calculated one from the Alexandria database"}, "values": {"refractive_index_at_long_wavelengths": 2.63, "electronic_permittivity": 6.93, "refractive_index_at_589_nm": 2.99, "refractive_index_at_589_nm_by_polarisation": {"across c": 3.09, "along c": 2.76}, "birefringence_at_long_wavelengths": 0.179, "birefringence_at_589_nm": 0.332, "abbe_number": null, "onset_of_direct_absorption_at_1_per_μm_eV": 2.78, "onset_above_band_gap_eV": 1.03, "onset_of_direct_absorption_at_10_per_μm_eV": 2.87, "direct_absorption_at_589_nm_per_μm": 0.15, "efficiency_of_an_ideal_solar_cell_0.5_μm_thick_by_direct_absorption_percent": 8.5}, "ground_state": {"method": "r²SCAN+rVV10", "program": "our DFT code", "energy_above_hull_meV_per_atom": 3, "magnetic_order_without_4f_moments": "none"}, "notes_on_the_results": {"notes": ["Every transition is moved up by 0.33 eV, which makes the least direct gap 1.75 eV, as in HSE06. That is also its band gap. The calculated cell is nearly 4 copies of a smaller one, whose bands it folds together, so the least direct gap here may be an indirect gap of that smaller cell.", "The transition across r²SCAN+rVV10's least direct gap, at Γ in this cell's folded zone, is weak: its Kane energy 2|p|²/m is 0.02 eV, as a mean over polarisations (0.03 across c and 0.00 along c). Several states lie at each end, and the Kane energy is summed over those at one end. The first transition at that point whose mean Kane energy is 1 eV or more lies 1.09 eV higher.", "Direct absorption that is under 1 per μm, but can still matter in a thick piece, begins at the least direct gap of 1.75 eV.", "The polarisations' onsets lie close together: their spread, from where one reaches 1 per μm to where all do, is 0.05 eV.", "Up to 9 eV, the mean ε₂, smoothed by 0.1 eV, has peaks of 15 at 3.1 eV and 11 at 5.3 eV.", "Light of 589 nm lies above the direct gap, so the index there is the real part of a complex one, which we haven't tested and which can change fast with the wavelength. The mean index rises by 0.4463 from 656 to 486 nm, for an Abbe number of 4.5, which doesn't count, since the crystal absorbs at or near those wavelengths.", "Sunlight (AM1.5G) offers 21.0 mA/cm² above the band gap of 1.75 eV, of which a film 500 nm thick on a mirror, with no reflection at its front, absorbs 6.5. With only the radiative loss of a perfect absorber with that gap, a film's efficiency would be 8.5%.", "Spin–orbit coupling, which is left out, narrows the band gap by an estimated 0.31 eV, and may move the onsets by as much. The absorption at 589 nm could then be much stronger. A solar cell's efficiency could be far from this one.", "The remaining notes are on the crystal's structure and ground state.", "The ground state's band edges weren't searched for again with spin–orbit coupling, so its gap with that may be too wide."]}, "run_times": {"this_property": ["Our DFT code, HSE06 single point with band energies (16 atoms, 3×3×3 k-mesh, bands at 2 k-points): 3.1 min on 16 vCPUs (Intel Xeon).", "Our DFT code, r²SCAN+rVV10 single point with independent-particle optics (16 atoms, 50 k-points, 211 bands, k·p interpolation between the k-points): 78 s on 4 vCPUs (AMD EPYC).", "Our DFT code, r²SCAN+rVV10 single point with independent-particle optics (16 atoms, 50 k-points, 1 k-point for the optics, 46 empty bands): 25 s on 4 vCPUs (AMD EPYC).", "Together these used 56 vCPU-minutes."]}}